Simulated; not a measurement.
{"formula": "Rb3AgF8", "space_group": "P6_3mc", "property": "band gap", "method": {"name": "HSE06, without phonons or spin–orbit coupling", "program": "dft", "known_error": "In our tests HSE06 and r²SCAN disagreed on which magnets are half-metals, as on Co₂MnSi and Co₂FeSi, and we have no test of one spin's gap against measurement."}, "notes": ["HSE06 exaggerates a metal's splitting of the spins, and can make a half-metal of one that really has no such gap, or no moments.", "The calculation keeps the crystal's symmetry, so it could miss a gap that needs orbitals or charges to order, or atoms to pair.", "The remaining notes are on the crystal's structure and ground state.", "Without a U, r²SCAN can turn an insulating oxide or halide with moments into a metal.", "r²SCAN can give a metal moments that are too large, or that the real one lacks, and can choose the wrong order."], "caution": "The crystal's structure or ground state is in some doubt; see the notes after the results.", "values": {"band_gap_eV": 0.0, "gap_of_one_spin_eV": 1.83, "sizes_of_the_largest_moments_within_atomic_spheres_μB": {"F": 0.42, "Ag": 0.2}}, "structure": {"cell": {"a": 8.306, "c": 7.196}, "sites": [["Rb", "6c", 0.1546, 0.8454, 0], ["Ag", "2b", "1/3", "2/3", 0.4641], ["F", "2a", 0, 0, 0.2532], ["F", "2b", "1/3", "2/3", 0.949], ["F", "6c", 0.2201, 0.7799, 0.6088], ["F", "6c", 0.4443, 0.5557, 0.3139]], "relaxed_in": "r²SCAN", "starting_structure": "a calculated one from the Alexandria database"}, "ground_state": {"method": "r²SCAN", "program": "dft", "energy_above_hull_meV_per_atom": 68, "band_gap_eV": 0.0, "magnetic_order": "ferrimagnetic", "kind_of_order_is_decided_in_this_method": false}, "notes_on_the_results": {"notes": ["The bands touch, cross or nearly do, so any gap is under 0.05 eV.", "The band edges aren't followed once the gap has closed, so how far the bands overlap or have crossed is unknown.", "It is a half-metal in HSE06: the spin of the positive moments has a gap of 1.83 eV, with the Fermi level about 0.8 eV above the gap's lower edge.", "HSE06's result is from a start with a U on the d or f orbitals (but none in the result), which ends 3 meV per atom below the usual start, with no atom moved.", "In r²SCAN it is a half-metal too.", "The remaining notes are on the crystal's structure and ground state.", "A distortion to a lower symmetry strains the crystal by up to 0.3% and shifts atoms by up to 0.06 Å, which is averaged out in the structure that is given."]}, "run_times": {"this_property": ["HSE06 single point with band energies, 2 runs (24 atoms, 48 k-points, bands at 3 k-points, spin-polarised): 3.9 to 4.7 min each on 32 vCPUs (Intel Xeon).", "PBEsol+U single point (24 atoms, 6 k-points, spin-polarised): 34 s on 4 vCPUs (Intel Xeon).", "HSE06 single point (24 atoms, 48 k-points, spin-polarised): 2.7 min on 32 vCPUs (Intel Xeon).", "Together these used 6.1 vCPU-hours."]}}